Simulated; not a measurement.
{"formula": "SrMgB2O5", "space_group": "P2_1/c", "property": "point defect", "of": {"defect": "Sr vacancy"}, "method": {"name": "HSE06 supercell at one k-point, with the atoms held where r²SCAN left them after a search in PBEsol, and corrected for its size", "program": "VASP 6.6.1, with our DFT code for the band gap and the permittivities, and pydefect 0.10.1 for the correction", "known_error": "This sort of defect wasn't checked systematically, but donors' levels deeper than 0.1 eV were 0.3 eV from measured ones on average, and anion vacancies' 0.5 eV; it binds localised holes less deeply than our study in r²SCAN, by up to 2 eV in the widest gaps."}, "notes": ["Charges from +2 to −2 were calculated, in a supercell of 144 atoms whose images lie 12.4 Å apart. There, at one mean-value k-point, away from Γ, VASP relaxed 60 defect structures with PBEsol, and then, with r²SCAN, the best at each charge that the defect held. A relaxation stops, often at its first step in the second functional, once it is predicted to gain under 4 meV more in the first or 8 meV in the second, and that gain is counted. One that runs out of steps may have up to 50 meV left. The size correction (after Kumagai and Oba) uses a static permittivity of 6.9 to 9.0 by axis.", "The remaining notes are on the crystal's structure and ground state.", "The gap in r²SCAN is typically 20 to 30% too narrow, by our tests."], "caution": "Some of these results are doubtful; see the notes after them.", "structure": {"cell": {"a": 6.466, "b": 5.333, "c": 12.036, "beta": 102.59}, "sites": [["Sr", "4e", 0.1852, 0.1097, 0.1905], ["Mg", "4e", 0.347, 0.5857, 0.3945], ["B", "4e", 0.183, 0.0904, 0.4325], ["B", "4e", 0.3558, 0.6334, 0.1172], ["O", "4e", 0.1281, 0.1817, 0.8845], ["O", "4e", 0.1514, 0.6226, 0.8699], ["O", "4e", 0.2849, 0.082, 0.5493], ["O", "4e", 0.3774, 0.6036, 0.2303], ["O", "4e", 0.3978, 0.6493, 0.5666]], "relaxed_in": "r²SCAN", "starting_structure": "a calculated one from the Materials Project"}, "values": {"host_band_gap_eV": 6.62, "stable_charges": [0, -1, -2], "transition_levels": [{"charges": "0/-1", "above_valence_band_eV": 1.11, "below_conduction_band_eV": 5.51}, {"charges": "-1/-2", "above_valence_band_eV": 1.36, "below_conduction_band_eV": 5.26}]}, "ground_state": {"method": "r²SCAN", "program": "our DFT code", "energy_above_hull_meV_per_atom": 0, "magnetic_order": "none"}, "notes_on_the_results": {"notes": ["VASP then ran HSE06 on three of the defect's structures and on the perfect cell, with the atoms held. Those are the states that were stable in r²SCAN or might become so, and the hybrid hasn't tested any other charge. The valence-band top is the perfect cell's highest level, moved by r²SCAN's step from its k-point to the true top, and the gap of 6.6 eV is HSE06's by our DFT code.", "As the Fermi level rises through the gap, the defect's charge goes from 0 to −1, then −2. (0/−1) lies 1.11 eV above the valence-band top and 5.51 eV below the conduction-band bottom. (−1/−2) lies 1.36 eV above the valence-band top and 5.26 eV below the conduction-band bottom. No positive state was found to be stable in the gap.", "Counting from the valence-band top, the study from r²SCAN's energies, in the same gap, has (0/−1) not settled; (−1/−2) at 2.42 eV. That study's energy at a charge of −1 isn't plain r²SCAN's, whose self-interaction tends to spread a carrier. The trapped hole's energy is taken from its orbital, as calculated in the same structure without that carrier.", "At a charge of −2, its 9 nearest O (at first 2.54 to 2.97 Å away) move by up to 0.4 Å outwards, and its 2 nearest B (at first 2.92 to 2.98 Å away) move about 0.05 Å outwards. At a charge of −1, with one unpaired electron and 67% of the atoms' spin on one O, its 9 nearest O (at first 2.54 to 2.97 Å away) move by up to 0.4 Å outwards, and its 2 nearest B (at first 2.92 to 2.98 Å away) move about 0.05 Å outwards. At a charge of 0, its 9 nearest O (at first 2.54 to 2.97 Å away) move by up to 0.3 Å outwards and 0.5 Å inwards, and its 2 nearest B (at first 2.92 to 2.98 Å away) move by under 0.05 Å on average, and two O have formed a bond of 1.52 Å.", "At a charge of 0, HSE06 leaves a force of 1.0 eV/Å, net of any in the perfect cell, on an atom, so that state might gain up to some tenths of an eV by relaxing. With self-interaction taken out, the study in r²SCAN traps a hole 2.42 eV from the valence-band top, at a charge of −1. Methods can differ by half an eV or more on such a carrier, even on one structure.", "At a charge of +2 and 0 at least one starting structure didn't settle, or rearranged the whole cell, and is left out. At a charge of 0 or above, the vacancy's holes can bond the anions around it in many ways. So further starting structures brought those anions together, or moved one towards the empty site. The most promising new structures, if any, were also relaxed in r²SCAN, and count where it finds them clearly lower. A still lower one isn't ruled out.", "HSE06 often makes so wide a gap too narrow, by a few tenths of an eV or, in the widest, by over 2 eV, so levels may lie further from one edge or both than is given, and one just inside the true gap may be missed."]}, "run_times": {"this_property": ["Our DFT code, r²SCAN single point (36 atoms, 24 k-points): 11 s on 4 vCPUs (AMD EPYC).", "Our DFT code, HSE06 single point with band energies (36 atoms, 12 k-points, bands at 2 k-points): 89 s on 16 vCPUs (AMD EPYC).", "Our DFT code, r²SCAN single point with band energies (36 atoms, 60 k-points, bands at 4 k-points): 10 s on 16 vCPUs (AMD EPYC).", "Our DFT code, r²SCAN DFPT Γ-point phonons, permittivity and Born charges with their ground state (36 atoms, 24 k-points, further k-points of its own for the field's response): 1.8 min on 16 vCPUs (AMD EPYC).", "pydefect, finite-size charge corrections, 50 runs: 2 to 4 s each on 4 vCPUs, summing to 2.4 min.", "Its runs, timed or not, include those on the perfect crystal, and the semilocal search for the defect's structures."]}}